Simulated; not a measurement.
{"formula": "Sr2Au2In3", "space_group": "C2/m", "property": "Mössbauer parameters", "of": {"nucleus": "197Au"}, "method": {"name": "r²SCAN", "program": "dft", "known_error": "Those of linear gold(I) were 11 to 38% too small, and those of square-planar gold(III) up to 1.9 mm/s off, most of all where the measured one is near zero."}, "notes": ["Spin–orbit coupling is left out, which can move the gradients at and beside Au and In. In our tests it moved some heavy elements' by next to nothing, and Bi's in Bi₂Se₃ by over half.", "The line was fitted to shifts from −1.47 to +2.45 mm/s, so one outside that range may be further off."], "structure": {"cell": {"a": 11.403, "b": 4.58, "c": 7.87, "beta": 115.88}, "sites": [["Sr", "4i", 0.3581, 0, 0.2163], ["Au", "4i", 0.352, 0, 0.7809], ["In", "2a", 0, 0, 0], ["In", "4i", 0.1247, 0, 0.4378]], "relaxed_in": "r²SCAN", "starting_structure": "a calculated one from the Alexandria database"}, "values": {"sites": {"Au": {"isomer_shift_mm_per_s": null, "quadrupole_splitting_mm_per_s": 1.2, "Vzz_1e21_V_per_m2": 10.7, "asymmetry": 0.56, "Vzz_axis": "along a"}}}, "ground_state": {"method": "r²SCAN", "program": "dft", "energy_above_hull_meV_per_atom": 76, "magnetic_order": "none"}, "notes_on_the_results": {"notes": ["The parameters are for atoms at rest. Velocities are for the γ ray of 77.3 keV. The splitting has the sign of eQVzz, for the ground level's tabulated quadrupole moment Q of +547 mb (Stone, IAEA, INDC(NDS)-0833, 2021).", "At Au the isomer shift comes out as +4.43 mm/s.", "By Löwdin's projections in the DFT code, Au's d orbitals hold 9.63 electrons, and dxy + dx²−y² − (dxz + dyz)/2 − dz² is −0.03, with z along the axis of Vzz. These counts move charge from anions to cations, so they compare only between sites with like neighbours, and to about 0.03 electron. A positive imbalance makes Vzz more positive, but uneven p orbitals, which aren't counted, often outweigh it.", "The isomer shift is against a source in Pt, from the density at the nucleus by a straight line that is fitted to the measured shifts of 12 sites. It misses those by nearly a fifth of their range, so the shift isn't given as a value."]}, "run_times": {"this_property": ["r²SCAN single point with electric field gradients (7 atoms, 2,112 k-points): 38 s on 16 vCPUs (Intel Xeon).", "r²SCAN single point with electric field gradients on a coarser k-mesh as a check (7 atoms, 980 k-points): 38 s on 4 vCPUs (Intel Xeon).", "r²SCAN single point (7 atoms, 525 k-points): 11 s on 16 vCPUs (AMD EPYC).", "Together these used 16 vCPU-minutes."]}}